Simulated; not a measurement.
{"formula": "GdNi", "space_group": "Cmcm", "property": "Mössbauer parameters", "of": {"nucleus": "155Gd"}, "method": {"name": "r²SCAN", "program": "dft", "known_error": "In our tests its isomer shifts missed 17 measured ones by 0.02 mm/s on average, of a range of 0.7."}, "notes": ["The parameters are for atoms at rest. Velocities are for the γ ray of 86.5 keV. The coupling is eQVzz, for the ground level's tabulated quadrupole moment Q of +1270 mb (Stone, IAEA, INDC(NDS)-0833, 2021).", "The isomer shift is against a source in SmPd₃, from the density at the nucleus by a straight line that is fitted to the measured shifts of 17 sites. Thirteen of those sites are in closely related silicides, and none is in an oxide. In our tests on three metals, Vzz was 0.4 to 1.6 times the measured one.", "Spin–orbit coupling is left out, which can move the gradients at and beside Gd. In our tests it moved some heavy elements' by next to nothing, and Bi's in Bi₂Se₃ by over half.", "The gradients are those of the magnetic state, whose order, uneven filling of the orbitals or slight distortion can give a site a gradient or an asymmetry that the structure's symmetry forbids.", "The remaining notes are on the crystal's structure and ground state.", "r²SCAN can choose the wrong magnetic order in a metal."], "structure": {"cell": {"a": 3.773, "b": 10.36, "c": 4.166}, "sites": [["Gd", "4c", 0, 0.1393, 0.25], ["Ni", "4c", 0, 0.4311, 0.25]], "relaxed_in": "r²SCAN", "starting_structure": "a measured one from the Crystallography Open Database"}, "values": {"sites": {"Gd": {"isomer_shift_mm_per_s": 0.06, "quadrupole_coupling_mm_per_s": 1.36, "Vzz_1e21_V_per_m2": 3.08, "asymmetry": 0.76, "Vzz_axis": "along b (towards a neighbouring Ni)"}}}, "ground_state": {"method": "r²SCAN", "program": "dft", "energy_above_hull_meV_per_atom": 0, "magnetic_order": "ferromagnetic"}, "notes_on_the_results": {"notes": ["No hyperfine field is given, since in our tests at Eu and Gd its contact part was 3 to 8 times the whole measured field."]}, "run_times": {"this_property": ["r²SCAN single point with electric field gradients, 2 runs (4 atoms, spin-polarised): 64 s (4,860 k-points) and 2.8 min (12,342 k-points) on 16 vCPUs (AMD EPYC)."]}}